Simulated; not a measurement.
{"formula": "Sc5Si2Bi2", "space_group": "Cmce", "property": "relaxed structure and formation energy", "method": {"name": "r²SCAN", "program": "our DFT code", "known_error": "On compounds other than oxides and halides in our tests, it missed measured formation enthalpies by 0.06 eV per atom and volumes by 1.6% on average. Its competing phases and elements may have used any of our builds. Put on one zero, their energies agreed within 0.13 meV per atom in nine of ten, but about one magnetic run in fifty ended in another state."}, "notes": ["A learned potential took the relaxation's first steps, and DFT finished it. No distortion of lower symmetry was looked for, except any that an order of spins or orbitals brings, so the crystal may be unstable against one.", "The values with spin–orbit coupling rest on a further run, with no atom moved. All the others leave it out. In our tests on six compounds, our DFT code and VASP differed by 0.01 eV per atom on average in the coupling's effect on the formation energy.", "The hull is built from a list of measured and predicted phases of these elements, in the same method. Most of those were relaxed by a learned potential and then loosely by DFT, which in a few left the potential's cell as it was.", "In our tests the cohesive energies of 22 transition metals missed by 0.4 eV per atom on average, and a compound carries its elements' errors in proportion.", "Without spin–orbit coupling, which lowers free atoms of Tl, Pb, Bi and Po, the cohesive energy is too high.", "The states at the Fermi level are averaged over about 0.1 eV.", "A label such as Sc1 counts that element's sites, in the structure's order.", "The formation energy is relative to hcp Sc (ferromagnetic in r²SCAN, unlike the real metal; the moments lower that metal by about 40 meV per Sc atom), diamond Si and rhombohedral Bi.", "Our list of phases has no other structure of this formula, so none was compared."], "structure": {"cell": {"a": 14.485, "b": 7.436, "c": 7.45}, "sites": [["Sc", "4a", 0, 0, 0], ["Sc", "16g", 0.1197, 0.1632, 0.3354], ["Si", "8f", 0, 0.1334, 0.6315], ["Bi", "8d", 0.2071, 0, 0]], "relaxed_in": "r²SCAN", "before_relaxation": {"source": "a calculated one from the Alexandria database", "space_group": "Cmce", "cell": {"a": 14.567, "b": 7.428, "c": 7.439}, "sites": [["Sc", "4a", 0, 0, 0], ["Sc", "16g", 0.1193, 0.1647, 0.3337], ["Si", "8f", 0, 0.1325, 0.6307], ["Bi", "8d", 0.2087, 0, 0]]}}, "values": {"formation_energy_eV_per_atom": -0.849, "energy_above_hull_meV_per_atom": 0, "cohesive_energy_eV_per_atom": 4.63, "band_gap_eV": 0.0, "states_at_fermi_level_per_eV_per_atom": 0.57, "unenhanced_sommerfeld_coefficient_mJ_per_K2_per_mol_of_atoms": 1.35, "density_g_per_cm3": 5.79, "volume_Å3_per_atom": 22.29, "magnetic_order": "none", "formation_energy_with_spin_orbit_eV_per_atom": -0.835, "band_gap_with_spin_orbit_eV": 0.0, "states_at_fermi_level_with_spin_orbit_per_eV_per_atom": 0.57, "dimensions_of_bonding": 3, "is_polar": false, "nearest_neighbours_Å": {"Sc–Si": 2.76, "Sc–Bi": 3.0}, "neighbours": {"Sc1": "4 Si (2 at 2.90 and 2 at 2.92 Å), 2 Bi at 3.00 Å and 8 Sc (4 at 3.27 and 4 at 3.28 Å)", "Sc2": "3 Si (1 at 2.76 and 2 at 2.82 Å), 3 Bi (1 at 3.04, 1 at 3.05 and 1 at 3.06 Å) and 4 Sc at 3.27 to 3.47 Å", "Si": "8 Sc at 2.76 to 2.92 Å and 1 Si at 2.79 Å", "Bi": "7 Sc at 3.00 to 3.06 Å"}, "shortest_distances_of_other_pairs_Å": {"Bi–Bi": 3.92}, "lowest_mixture_of_other_formulas": [{"formula": "ScBi", "space_group": "P6_3/mmc", "share_of_atoms": 0.444, "formation_energy_eV_per_atom": -0.85, "structure_is_from": "our own calculations"}, {"formula": "Sc5Si3", "space_group": "P6_3/mcm", "share_of_atoms": 0.444, "formation_energy_eV_per_atom": -0.81, "structure_is_from": "the Materials Project"}, {"formula": "ScSi", "space_group": "Cmcm", "share_of_atoms": 0.111, "formation_energy_eV_per_atom": -0.87, "structure_is_from": "the Materials Project"}], "energy_above_that_mixture_meV_per_atom": -15}, "notes_on_the_results": {"notes": ["The relaxed crystal is itself among the listed phases, one from Alexandria.", "No lower state came from starting with parallel or opposed spins."]}, "run_times": {"relaxation_and_ground_state": ["The learned potential PET-MAD, first guess at the structure, which DFT may not use (18 atoms): 12 s on 4 vCPUs (Intel Xeon).", "Our DFT code, r²SCAN single point, 12 runs (18 atoms): from 21 s to 68 s (both of those: 90 k-points, spin-polarised, light settings) on 4 vCPUs, summing to 8.5 min.", "Our DFT code, r²SCAN relaxation (18 atoms, 90 k-points, 6 steps): 29 s on 4 vCPUs (AMD EPYC 9R45).", "Our DFT code, r²SCAN single point with band energies (18 atoms, 144 k-points, bands at 122 k-points): 30 s on 16 vCPUs (Intel Xeon).", "Our DFT code, r²SCAN single point with density of states (18 atoms, 48 k-points, 384-point k-mesh for the density of states): 48 s on 4 vCPUs (Intel Xeon 6975P-C).", "Our DFT code, r²SCAN+SOC single point with density of states (18 atoms, 48 k-points, 384-point k-mesh for the density of states): 5 s on one H100 GPU.", "Together these used 48 vCPU-minutes and 5 s of an H100."]}}